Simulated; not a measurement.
{"pair": "He–Hf", "atomic_numbers": [2, 72], "series": ["Short-range repulsion between He and another atom", "Short-range repulsion between Hf and another atom"], "about": "The energy of two neutral atoms as they're pushed together, over that of the separate atoms in the same method. It sets how an ion scatters and slows in plasma etching, sputtering and implantation. Each value is that of the lowest electronic state found with the nuclei at rest. A real collision can be too fast to stay in that state, and can eject electrons, and in a solid the neighbours change the last few eV.", "method": "All-electron calculations in PySCF, spin-unrestricted, with scalar relativity (spin-free X2C), Gaussian nuclei, density fitting and no spin–orbit coupling. The basis is Dyall's uncontracted all-electron triple-zeta one, to which we added even-tempered diffuse functions, and d and f functions in its gaps. It has no counterpoise correction. Of the functionals, r²SCAN is the main one, and only ωB97M-V has a term for dispersion.", "search": "At each distance r²SCAN searched the spins and the numbers of filled σ, π, δ and φ orbitals, in the like double-zeta basis, with real orbitals and the symmetry C2v. It moved one electron at a time, tried the neighbouring distances' configurations and orbitals, and tried opposite spins on the two atoms. The other methods ranked up to twelve of its configurations within 2 eV of its lowest, in that basis. Its own lowest few and each of theirs were then run in the triple-zeta basis, where each method gives its lowest. They all start from r²SCAN's orbitals, so they can miss a state that it puts higher or lacks, as where Hartree–Fock would part the two spins further, or slide into another of the same symmetry. No solution's stability was tested, so one may be a saddle point, and too high. For each free atom, up to eight within 2 eV were run in every method. A d-block atom was also run from every high-spin filling of its s and d orbitals, and of their hybrids. Under about 100 eV, Hartree–Fock then made a like search of its own for the pair, and gives the lower of its two results. MP2 and CCSD(T) weren't run on that search's states.", "correlated_methods": "CCSD(T) is unrestricted MP2 in the triple-zeta basis, plus the difference between CCSD(T) and MP2 in the double-zeta one, without its highest empty orbitals. For the pair it's the lowest over the configurations that are lowest in r²SCAN, ωB97M-V or MP2. A run with an amplitude over 0.6 has broken down, and isn't counted, for the pair or for an atom. CCSD(T) also needs the same Hartree–Fock determinant in both bases. So under 100 eV it isn't given where a jump in the difference between their MP2 correlation energies suggests otherwise, as at about 0.2% of points. MP2 and CCSD(T) correlate the outer 28 of the 74 electrons, and are given only at distances where a gap still lies between those and the rest. In MP2 tests of four heavy pairs that freeze shallow shells, that raised the repulsion by up to 4% at 20 to 110 eV, and by up to 16% at a few eV.", "formulas": "ZBL, Kr–C and Molière aren't calculations of this pair. They're the general screened Coulomb formulas that simulators of sputtering and implantation use, with the last two on Firsov's screening length, as in SDTrimSP's manual (Mutzke et al., report IPP 2019-02).", "numerical_checks": "A sample of 89 pairs was searched again, about twice as widely. Atoms with open d shells are the hardest to search, and there is one such atom in 39 of those pairs, and two in 14. Of the sample's 1845 distances, the second search was over 0.05 eV lower at 5 (at worst by 0.08 eV, for Mg–La at 2.2 Å, or 4% of its energy of 2.11 eV), and the first at 4 (at worst by 0.12 eV, for Br–Zr at 2 Å, or 7.1% of its energy of -1.67 eV). At 24 test geometries of 12 pairs, a much finer grid, exact integrals on the same density, and dropping fewer nearly dependent functions each moved r²SCAN's repulsion by at most 0.004 eV, and at most 0.7%.", "lab_check": "This sort of pair hasn't been checked against measurements, which we have only for pairs of noble gases. Pairs of noble gases missed our check against 26 curves of 14 pairs, which were fitted to the scattering of fast beams between 1954 and 1974, and mostly come from one review (Leonas, Sov. Phys. Usp. 15, 266 (1973)). At the middles of those curves, from 0.4 to 78 eV, r²SCAN's closest approach is off by a mean 5.4% (the mark was 5%, the signed mean is +3.7% and the worst 13%), CCSD(T)'s by 5.4% and the ZBL formula's by 9.7%. In its changes between pairs, of a mean 0.61 Å, r²SCAN is off by 21% (the mark was a third), with the right sign in 219 of the 222 over 0.1 Å.", "doubts": ["All the methods lack spin–orbit coupling, which is strong in Hf. In rough tests of six pairs with W, Pt, Pb or Bi (smeared r²SCAN without spin, in the double-zeta basis), it raised the repulsion by 8 to 48% at 2 to 5 eV, and moved it by up to 5% near 35 eV, and by at most 0.6% over 200 eV. So the last few eV are probably too low, and the free atom's spin needn't be the real one's."], "free_atoms_in_r²SCAN": {"He": {"spin": 0, "highest_filled_level_eV": -16.54}, "Hf": {"spin": 2, "highest_filled_level_eV": -3.78}}, "energies_eV": [{"distance_Å": 0.1, "r²SCAN": 8958.7, "LDA": 8957.9, "PBE0": 8957.7, "ωB97M-V": 8958.9, "Hartree–Fock": 8955.3, "MP2": 8956.8, "CCSD(T)": 8956.9, "ZBL": 9818.0, "Kr–C": 9314.7, "Molière": 8909.1}, {"distance_Å": 0.125, "r²SCAN": 6136.8, "LDA": 6135.7, "PBE0": 6135.8, "ωB97M-V": 6137.0, "Hartree–Fock": 6133.5, "MP2": 6135.0, "CCSD(T)": 6135.0, "ZBL": 6782.2, "Kr–C": 6366.7, "Molière": 6100.2}, {"distance_Å": 0.15, "r²SCAN": 4401.4, "LDA": 4400.3, "PBE0": 4400.4, "ωB97M-V": 4401.5, "Hartree–Fock": 4397.9, "MP2": 4399.5, "CCSD(T)": 4399.3, "ZBL": 4919.1, "Kr–C": 4583.0, "Molière": 4400.7}, {"distance_Å": 0.2, "r²SCAN": 2448.6, "LDA": 2448.2, "PBE0": 2448.0, "ωB97M-V": 2448.7, "Hartree–Fock": 2445.0, "MP2": 2446.1, "CCSD(T)": 2446.0, "ZBL": 2843.5, "Kr–C": 2628.0, "Molière": 2548.0}, {"distance_Å": 0.25, "r²SCAN": 1479.8, "LDA": 1479.7, "PBE0": 1479.4, "ωB97M-V": 1480.1, "Hartree–Fock": 1476.6, "MP2": 1477.3, "CCSD(T)": 1477.3, "ZBL": 1784.2, "Kr–C": 1644.4, "Molière": 1626.0}, {"distance_Å": 0.3, "r²SCAN": 960.2, "LDA": 959.9, "PBE0": 959.9, "ωB97M-V": 960.6, "Hartree–Fock": 957.9, "MP2": 958.0, "CCSD(T)": 958.1, "ZBL": 1182.8, "Kr–C": 1088.7, "Molière": 1107.7}, {"distance_Å": 0.35, "r²SCAN": 656.4, "LDA": 655.8, "PBE0": 656.3, "ωB97M-V": 657.0, "Hartree–Fock": 655.3, "MP2": 654.6, "CCSD(T)": 654.9, "ZBL": 816.5, "Kr–C": 750.0, "Molière": 790.1}, {"distance_Å": 0.4, "r²SCAN": 463.8, "LDA": 462.9, "PBE0": 463.8, "ωB97M-V": 464.3, "Hartree–Fock": 463.7, "MP2": 462.3, "CCSD(T)": 462.6, "ZBL": 581.8, "Kr–C": 532.6, "Molière": 582.3}, {"distance_Å": 0.45, "r²SCAN": 334.8, "LDA": 333.5, "PBE0": 334.6, "ωB97M-V": 335.0, "Hartree–Fock": 335.5, "MP2": 333.1, "CCSD(T)": 333.6, "ZBL": 425.2, "Kr–C": 387.4, "Molière": 439.6}, {"distance_Å": 0.5, "r²SCAN": 245.5, "LDA": 244.2, "PBE0": 245.5, "ωB97M-V": 245.7, "Hartree–Fock": 246.6, "MP2": 243.9, "CCSD(T)": 244.6, "ZBL": 317.5, "Kr–C": 287.4, "Molière": 337.9}, {"distance_Å": 0.6, "r²SCAN": 138.4, "LDA": 137.1, "PBE0": 138.4, "ωB97M-V": 138.6, "Hartree–Fock": 139.8, "MP2": 136.9, "CCSD(T)": 137.6, "ZBL": 186.1, "Kr–C": 166.0, "Molière": 207.3}, {"distance_Å": 0.7, "r²SCAN": 82.74, "LDA": 81.48, "PBE0": 82.81, "ωB97M-V": 83.01, "Hartree–Fock": 84.42, "MP2": 81.6, "CCSD(T)": 82.31, "ZBL": 114.8, "Kr–C": 100.8, "Molière": 131.7}, {"distance_Å": 0.8, "r²SCAN": 51.85, "LDA": 50.58, "PBE0": 51.91, "ωB97M-V": 52.13, "Hartree–Fock": 53.63, "MP2": 51.02, "CCSD(T)": 51.68, "ZBL": 73.61, "Kr–C": 63.64, "Molière": 85.62}, {"distance_Å": 0.9, "r²SCAN": 33.37, "LDA": 32.13, "PBE0": 33.4, "ωB97M-V": 33.64, "Hartree–Fock": 35.12, "MP2": 32.8, "CCSD(T)": 33.37, "ZBL": 48.61, "Kr–C": 41.39, "Molière": 56.6}, {"distance_Å": 1.0, "r²SCAN": 21.67, "LDA": 20.49, "PBE0": 21.66, "ωB97M-V": 21.9, "Hartree–Fock": 23.25, "MP2": 21.28, "CCSD(T)": 21.73, "ZBL": 32.87, "Kr–C": 27.54, "Molière": 37.91}, {"distance_Å": 1.1, "r²SCAN": 14.05, "LDA": 12.96, "PBE0": 14.01, "ωB97M-V": 14.22, "Hartree–Fock": 15.39, "MP2": 13.78, "CCSD(T)": 14.12, "ZBL": 22.67, "Kr–C": 18.66, "Molière": 25.65}, {"distance_Å": 1.2, "r²SCAN": 9.054, "LDA": 8.067, "PBE0": 8.992, "ωB97M-V": 9.185, "Hartree–Fock": 10.17, "MP2": 8.868, "CCSD(T)": 9.111, "ZBL": 15.9, "Kr–C": 12.83, "Molière": 17.5}, {"distance_Å": 1.3, "r²SCAN": 5.813, "LDA": 4.924, "PBE0": 5.737, "ωB97M-V": 5.901, "Hartree–Fock": 6.721, "MP2": 5.68, "CCSD(T)": 5.851, "ZBL": 11.32, "Kr–C": 8.913, "Molière": 12.02}, {"distance_Å": 1.4, "r²SCAN": 3.737, "LDA": 2.942, "PBE0": 3.656, "ωB97M-V": 3.791, "Hartree–Fock": 4.482, "MP2": 3.644, "CCSD(T)": 3.762, "ZBL": 8.166, "Kr–C": 6.25, "Molière": 8.311}, {"distance_Å": 1.5, "r²SCAN": 2.427, "LDA": 1.722, "PBE0": 2.35, "ωB97M-V": 2.456, "Hartree–Fock": 3.047, "MP2": 2.368, "CCSD(T)": 2.446, "ZBL": 5.967, "Kr–C": 4.414, "Molière": 5.774}, {"distance_Å": 1.6, "r²SCAN": 1.612, "LDA": 0.994, "PBE0": 1.545, "ωB97M-V": 1.626, "Hartree–Fock": 2.139, "MP2": 1.584, "CCSD(T)": 1.63, "ZBL": 4.41, "Kr–C": 3.136, "Molière": 4.029}, {"distance_Å": 1.8, "r²SCAN": 0.802, "LDA": 0.342, "PBE0": 0.764, "ωB97M-V": 0.808, "Hartree–Fock": 1.212, "MP2": 0.827, "CCSD(T)": 0.832, "ZBL": 2.486, "Kr–C": 1.606, "Molière": 1.985}, {"distance_Å": 2.0, "r²SCAN": 0.487, "LDA": 0.156, "PBE0": 0.476, "ωB97M-V": 0.499, "Hartree–Fock": 0.831, "MP2": 0.546, "CCSD(T)": 0.534, "ZBL": 1.454, "Kr–C": 0.834, "Molière": 0.99}, {"distance_Å": 2.2, "r²SCAN": 0.343, "LDA": 0.107, "PBE0": 0.349, "ωB97M-V": 0.359, "Hartree–Fock": 0.643, "MP2": 0.416, "CCSD(T)": 0.401, "ZBL": 0.878, "Kr–C": 0.438, "Molière": 0.498}, {"distance_Å": 2.4, "r²SCAN": 0.258, "LDA": 0.086, "PBE0": 0.271, "ωB97M-V": 0.272, "Hartree–Fock": 0.482, "MP2": 0.331, "CCSD(T)": 0.317, "ZBL": 0.544, "Kr–C": 0.232, "Molière": 0.253}, {"distance_Å": 2.6, "r²SCAN": 0.199, "LDA": 0.07, "PBE0": 0.213, "ωB97M-V": 0.206, "Hartree–Fock": 0.349, "MP2": 0.264, "CCSD(T)": 0.252, "ZBL": 0.345, "Kr–C": 0.124, "Molière": 0.129}, {"distance_Å": 2.8, "r²SCAN": 0.156, "LDA": 0.058, "PBE0": 0.152, "ωB97M-V": 0.155, "Hartree–Fock": 0.245, "MP2": 0.189, "CCSD(T)": 0.169, "ZBL": 0.222, "Kr–C": 0.067, "Molière": 0.067}, {"distance_Å": 3.0, "r²SCAN": 0.123, "LDA": 0.031, "PBE0": 0.095, "ωB97M-V": 0.097, "Hartree–Fock": 0.169, "MP2": 0.119, "CCSD(T)": 0.109, "ZBL": 0.145, "Kr–C": 0.036, "Molière": 0.034}, {"distance_Å": 3.25, "r²SCAN": 0.077, "LDA": 0.006, "PBE0": 0.05, "ωB97M-V": 0.05, "Hartree–Fock": 0.103, "MP2": 0.064, "CCSD(T)": 0.058, "ZBL": 0.087, "Kr–C": 0.017, "Molière": 0.015}], "closest_approach": {"about": "The turning point of a head-on collision with that energy in the centre-of-mass frame, by interpolating each method's energies.", "values": [{"energy_eV": 1, "distance_Å": {"r²SCAN": 1.73, "LDA": 1.599, "PBE0": 1.716, "ωB97M-V": 1.732, "Hartree–Fock": 1.892, "MP2": 1.733, "CCSD(T)": 1.738, "ZBL": 2.147, "Kr–C": 1.944, "Molière": 1.997}, "formulas'_errors_in_%_of_r²SCAN's_distance": {"ZBL": 24.1, "Kr–C": 12.4, "Molière": 15.4}, "of_the_methods_but_Hartree–Fock": {"spread_in_%_of_r²SCAN's_distance": 8.0, "against_ZBL": "all stop the atoms closer together"}}, {"energy_eV": 3, "distance_Å": {"r²SCAN": 1.45, "LDA": 1.396, "PBE0": 1.444, "ωB97M-V": 1.453, "Hartree–Fock": 1.504, "MP2": 1.445, "CCSD(T)": 1.452, "ZBL": 1.733, "Kr–C": 1.613, "Molière": 1.683}, "formulas'_errors_in_%_of_r²SCAN's_distance": {"ZBL": 19.5, "Kr–C": 11.2, "Molière": 16.0}, "of_the_methods_but_Hartree–Fock": {"spread_in_%_of_r²SCAN's_distance": 3.9, "against_ZBL": "all stop the atoms closer together"}}, {"energy_eV": 10, "distance_Å": {"r²SCAN": 1.177, "LDA": 1.155, "PBE0": 1.176, "ωB97M-V": 1.181, "Hartree–Fock": 1.204, "MP2": 1.173, "CCSD(T)": 1.179, "ZBL": 1.337, "Kr–C": 1.268, "Molière": 1.35}, "formulas'_errors_in_%_of_r²SCAN's_distance": {"ZBL": 13.6, "Kr–C": 7.7, "Molière": 14.6}, "of_the_methods_but_Hartree–Fock": {"spread_in_%_of_r²SCAN's_distance": 2.2, "against_ZBL": "all stop the atoms closer together"}}, {"energy_eV": 30, "distance_Å": {"r²SCAN": 0.925, "LDA": 0.915, "PBE0": 0.925, "ωB97M-V": 0.927, "Hartree–Fock": 0.938, "MP2": 0.921, "CCSD(T)": 0.925, "ZBL": 1.024, "Kr–C": 0.979, "Molière": 1.06}, "formulas'_errors_in_%_of_r²SCAN's_distance": {"ZBL": 10.8, "Kr–C": 5.8, "Molière": 14.6}, "of_the_methods_but_Hartree–Fock": {"spread_in_%_of_r²SCAN's_distance": 1.2, "against_ZBL": "all stop the atoms closer together"}}, {"energy_eV": 100, "distance_Å": {"r²SCAN": 0.662, "LDA": 0.66, "PBE0": 0.662, "ωB97M-V": 0.662, "Hartree–Fock": 0.665, "MP2": 0.659, "CCSD(T)": 0.661, "ZBL": 0.73, "Kr–C": 0.702, "Molière": 0.763}, "formulas'_errors_in_%_of_r²SCAN's_distance": {"ZBL": 10.3, "Kr–C": 6.0, "Molière": 15.3}, "of_the_methods_but_Hartree–Fock": {"spread_in_%_of_r²SCAN's_distance": 0.5, "against_ZBL": "all stop the atoms closer together"}}, {"energy_eV": 300, "distance_Å": {"r²SCAN": 0.4674, "LDA": 0.4667, "PBE0": 0.4674, "ωB97M-V": 0.4675, "Hartree–Fock": 0.4679, "MP2": 0.4666, "CCSD(T)": 0.4669, "ZBL": 0.51, "Kr–C": 0.4926, "Molière": 0.524}, "formulas'_errors_in_%_of_r²SCAN's_distance": {"ZBL": 9.1, "Kr–C": 5.4, "Molière": 12.0}, "of_the_methods_but_Hartree–Fock": {"spread_in_%_of_r²SCAN's_distance": 0.2, "against_ZBL": "all stop the atoms closer together"}}, {"energy_eV": 1000, "distance_Å": {"r²SCAN": 0.295, "LDA": 0.295, "PBE0": 0.295, "ωB97M-V": 0.2951, "Hartree–Fock": 0.2947, "MP2": 0.2947, "CCSD(T)": 0.2947, "ZBL": 0.3221, "Kr–C": 0.311, "Molière": 0.3145}, "formulas'_errors_in_%_of_r²SCAN's_distance": {"ZBL": 9.2, "Kr–C": 5.4, "Molière": 6.6}, "of_the_methods_but_Hartree–Fock": {"spread_in_%_of_r²SCAN's_distance": 0.1, "against_ZBL": "all stop the atoms closer together"}}, {"energy_eV": 3000, "distance_Å": {"r²SCAN": 0.1817, "LDA": 0.1817, "PBE0": 0.1817, "ωB97M-V": 0.1817, "Hartree–Fock": 0.1816, "MP2": 0.1816, "CCSD(T)": 0.1816, "ZBL": 0.1947, "Kr–C": 0.1872, "Molière": 0.1839}, "formulas'_errors_in_%_of_r²SCAN's_distance": {"ZBL": 7.2, "Kr–C": 3.0, "Molière": 1.2}, "of_the_methods_but_Hartree–Fock": {"spread_in_%_of_r²SCAN's_distance": 0.0, "against_ZBL": "all stop the atoms closer together"}}]}, "momentum_transfer_cross_section": {"about": "The classical scattering integral of 1 − cos θ over the impact area, at that energy in the centre-of-mass frame, by our own quadrature. A calculated curve counts only where it's positive, so the pair's attraction is left out. The nuclear stopping is the energy that the moving atom loses to one at rest, integrated over the impact area, and so is that area times half its loss in a head-on collision. It's for the elements' mean masses, and leaves out electronic stopping.", "values": [{"energy_eV": 100, "area_Å²": {"r²SCAN": 1.72, "LDA": 1.71, "PBE0": 1.72, "ωB97M-V": 1.73, "Hartree–Fock": 1.75, "MP2": 1.71, "CCSD(T)": 1.72, "ZBL": 2.09, "Kr–C": 1.93, "Molière": 2.29}, "formulas'_errors_in_%_of_r²SCAN's_area": {"ZBL": 21.5, "Kr–C": 11.9, "Molière": 32.7}, "nuclear_stopping": {"He on Hf": {"energy_in_the_laboratory_eV": 102, "eV_Å²": {"r²SCAN": 7.55, "ZBL": 9.17}}, "Hf on He": {"energy_in_the_laboratory_eV": 4559, "eV_Å²": {"r²SCAN": 337.0, "ZBL": 409.0}}}}, {"energy_eV": 300, "area_Å²": {"r²SCAN": 0.888, "LDA": 0.885, "PBE0": 0.888, "ωB97M-V": 0.889, "Hartree–Fock": 0.892, "MP2": 0.883, "CCSD(T)": 0.885, "ZBL": 1.07, "Kr–C": 0.991, "Molière": 1.15}, "formulas'_errors_in_%_of_r²SCAN's_area": {"ZBL": 20.1, "Kr–C": 11.6, "Molière": 29.8}, "nuclear_stopping": {"He on Hf": {"energy_in_the_laboratory_eV": 307, "eV_Å²": {"r²SCAN": 11.7, "ZBL": 14.0}}, "Hf on He": {"energy_in_the_laboratory_eV": 13678, "eV_Å²": {"r²SCAN": 521.0, "ZBL": 626.0}}}}, {"energy_eV": 1000, "area_Å²": {"r²SCAN": 0.381, "LDA": 0.381, "PBE0": 0.381, "ωB97M-V": 0.381, "Hartree–Fock": 0.38, "MP2": 0.38, "CCSD(T)": 0.38, "ZBL": 0.453, "Kr–C": 0.423, "Molière": 0.455}, "formulas'_errors_in_%_of_r²SCAN's_area": {"ZBL": 18.9, "Kr–C": 11.1, "Molière": 19.3}, "nuclear_stopping": {"He on Hf": {"energy_in_the_laboratory_eV": 1022, "eV_Å²": {"r²SCAN": 16.7, "ZBL": 19.9}}, "Hf on He": {"energy_in_the_laboratory_eV": 45593, "eV_Å²": {"r²SCAN": 745.0, "ZBL": 886.0}}}}, {"energy_eV": 3000, "area_Å²": {"r²SCAN": 0.154, "LDA": 0.154, "PBE0": 0.154, "ωB97M-V": 0.154, "Hartree–Fock": 0.154, "MP2": 0.154, "CCSD(T)": 0.154, "ZBL": 0.181, "Kr–C": 0.168, "Molière": 0.167}, "formulas'_errors_in_%_of_r²SCAN's_area": {"ZBL": 17.3, "Kr–C": 9.0, "Molière": 8.5}, "nuclear_stopping": {"He on Hf": {"energy_in_the_laboratory_eV": 3067, "eV_Å²": {"r²SCAN": 20.3, "ZBL": 23.8}}, "Hf on He": {"energy_in_the_laboratory_eV": 136780, "eV_Å²": {"r²SCAN": 903.0, "ZBL": 1060.0}}}}]}, "electronic_states": {"about": "In r²SCAN. The screening is the energy as a share of the bare nuclei's repulsion. The spin is the excess of electrons with one spin over those with the other, or 2S. Where S² is well over S(S + 1), the determinant mixes several spin states, and its spin needn't be the true ground state's. Other methods' spins are given where their lowest configuration's differs. A dipole is positive if the second atom's end is. The next configuration's energy is over the lowest's, and is given only where one that was run lies within 1 eV. It has to differ in its numbers of σ, π, δ or φ electrons, or of doubly filled orbitals.", "values": [{"distance_Å": 0.1, "screening": 0.432, "electrons": "26 σ, 30 π, 14 δ, 4 φ", "spin": 6, "S²": 12.0, "highest_filled_level_eV": -4.08, "dipole_D": -0.28, "spin_in_other_methods": {"ωB97M-V": 4, "CCSD(T)": 4}, "next_configuration_eV": 0.62, "starts_tried": 17}, {"distance_Å": 0.125, "screening": 0.37, "electrons": "26 σ, 30 π, 14 δ, 4 φ", "spin": 6, "S²": 12.0, "highest_filled_level_eV": -4.05, "dipole_D": -0.27, "spin_in_other_methods": {"ωB97M-V": 4, "CCSD(T)": 4}, "next_configuration_eV": 0.53, "starts_tried": 18}, {"distance_Å": 0.15, "screening": 0.318, "electrons": "26 σ, 30 π, 14 δ, 4 φ", "spin": 6, "S²": 12.0, "highest_filled_level_eV": -3.99, "dipole_D": -0.27, "spin_in_other_methods": {"LDA": 4, "ωB97M-V": 4, "MP2": 4, "CCSD(T)": 4}, "next_configuration_eV": 0.35, "starts_tried": 23}, {"distance_Å": 0.2, "screening": 0.236, "electrons": "26 σ, 30 π, 14 δ, 4 φ", "spin": 6, "S²": 12.0, "highest_filled_level_eV": -3.86, "dipole_D": -0.26, "spin_in_other_methods": {"LDA": 4, "PBE0": 4, "ωB97M-V": 4, "MP2": 4, "CCSD(T)": 4}, "next_configuration_eV": 0.0, "starts_tried": 23}, {"distance_Å": 0.25, "screening": 0.178, "electrons": "27 σ, 30 π, 13 δ, 4 φ", "spin": 4, "S²": 6.01, "highest_filled_level_eV": -4.6, "dipole_D": 0.31, "spin_in_other_methods": {"Hartree–Fock": 6}, "next_configuration_eV": 0.17, "starts_tried": 23}, {"distance_Å": 0.3, "screening": 0.139, "electrons": "27 σ, 30 π, 13 δ, 4 φ", "spin": 4, "S²": 6.01, "highest_filled_level_eV": -4.42, "dipole_D": 0.39, "spin_in_other_methods": {"Hartree–Fock": 6}, "next_configuration_eV": 0.33, "starts_tried": 16}, {"distance_Å": 0.35, "screening": 0.111, "electrons": "27 σ, 30 π, 13 δ, 4 φ", "spin": 4, "S²": 6.01, "highest_filled_level_eV": -4.15, "dipole_D": 0.47, "next_configuration_eV": 0.58, "starts_tried": 17}, {"distance_Å": 0.4, "screening": 0.0895, "electrons": "27 σ, 30 π, 13 δ, 4 φ", "spin": 4, "S²": 6.01, "highest_filled_level_eV": -3.78, "dipole_D": 0.49, "spin_in_other_methods": {"LDA": 2, "ωB97M-V": 2, "CCSD(T)": 2}, "next_configuration_eV": 0.35, "starts_tried": 21}, {"distance_Å": 0.45, "screening": 0.0727, "electrons": "28 σ, 30 π, 12 δ, 4 φ", "spin": 2, "S²": 2.02, "highest_filled_level_eV": -4.46, "dipole_D": 0.44, "spin_in_other_methods": {"Hartree–Fock": 4}, "next_configuration_eV": 0.09, "starts_tried": 21}, {"distance_Å": 0.5, "screening": 0.0592, "electrons": "28 σ, 30 π, 12 δ, 4 φ", "spin": 2, "S²": 2.01, "highest_filled_level_eV": -4.61, "dipole_D": 0.61, "next_configuration_eV": 0.49, "starts_tried": 18}, {"distance_Å": 0.6, "screening": 0.04, "electrons": "28 σ, 30 π, 12 δ, 4 φ", "spin": 2, "S²": 2.01, "highest_filled_level_eV": -4.82, "dipole_D": 0.98, "starts_tried": 20}, {"distance_Å": 0.7, "screening": 0.0279, "electrons": "28 σ, 30 π, 12 δ, 4 φ", "spin": 2, "S²": 2.01, "highest_filled_level_eV": -4.77, "dipole_D": 1.3, "starts_tried": 19}, {"distance_Å": 0.8, "screening": 0.02, "electrons": "28 σ, 30 π, 12 δ, 4 φ", "spin": 2, "S²": 2.01, "highest_filled_level_eV": -4.59, "dipole_D": 1.43, "starts_tried": 18}, {"distance_Å": 0.9, "screening": 0.0145, "electrons": "28 σ, 30 π, 12 δ, 4 φ", "spin": 2, "S²": 2.01, "highest_filled_level_eV": -4.45, "dipole_D": 1.31, "starts_tried": 18}, {"distance_Å": 1.0, "screening": 0.0105, "electrons": "28 σ, 30 π, 12 δ, 4 φ", "spin": 2, "S²": 2.01, "highest_filled_level_eV": -4.34, "dipole_D": 1.04, "next_configuration_eV": 0.93, "starts_tried": 19}, {"distance_Å": 1.1, "screening": 0.00745, "electrons": "28 σ, 30 π, 12 δ, 4 φ", "spin": 2, "S²": 2.01, "highest_filled_level_eV": -4.25, "dipole_D": 0.7, "next_configuration_eV": 0.82, "starts_tried": 16}, {"distance_Å": 1.2, "screening": 0.00524, "electrons": "28 σ, 30 π, 12 δ, 4 φ", "spin": 2, "S²": 2.01, "highest_filled_level_eV": -4.17, "dipole_D": 0.33, "next_configuration_eV": 0.72, "starts_tried": 17}, {"distance_Å": 1.3, "screening": 0.00364, "electrons": "28 σ, 30 π, 12 δ, 4 φ", "spin": 2, "S²": 2.02, "highest_filled_level_eV": -4.11, "dipole_D": -0.03, "next_configuration_eV": 0.64, "starts_tried": 17}, {"distance_Å": 1.4, "screening": 0.00252, "electrons": "28 σ, 30 π, 12 δ, 4 φ", "spin": 2, "S²": 2.02, "highest_filled_level_eV": -4.05, "dipole_D": -0.35, "next_configuration_eV": 0.54, "starts_tried": 17}, {"distance_Å": 1.5, "screening": 0.00176, "electrons": "28 σ, 30 π, 12 δ, 4 φ", "spin": 2, "S²": 2.03, "highest_filled_level_eV": -4.0, "dipole_D": -0.62, "next_configuration_eV": 0.44, "starts_tried": 17}, {"distance_Å": 1.6, "screening": 0.00124, "electrons": "28 σ, 30 π, 12 δ, 4 φ", "spin": 2, "S²": 2.05, "highest_filled_level_eV": -3.96, "dipole_D": -0.84, "next_configuration_eV": 0.36, "starts_tried": 21}, {"distance_Å": 1.8, "screening": 0.000696, "electrons": "28 σ, 30 π, 12 δ, 4 φ", "spin": 2, "S²": 2.07, "highest_filled_level_eV": -3.88, "dipole_D": -1.08, "next_configuration_eV": 0.26, "starts_tried": 21}, {"distance_Å": 2.0, "screening": 0.00047, "electrons": "28 σ, 30 π, 12 δ, 4 φ", "spin": 2, "S²": 2.09, "highest_filled_level_eV": -3.81, "dipole_D": -1.11, "next_configuration_eV": 0.19, "starts_tried": 21}, {"distance_Å": 2.2, "screening": 0.000364, "electrons": "28 σ, 30 π, 12 δ, 4 φ", "spin": 2, "S²": 2.11, "highest_filled_level_eV": -3.75, "dipole_D": -1.0, "next_configuration_eV": 0.15, "starts_tried": 21}, {"distance_Å": 2.4, "screening": 0.000299, "electrons": "28 σ, 30 π, 12 δ, 4 φ", "spin": 2, "S²": 2.12, "highest_filled_level_eV": -3.71, "dipole_D": -0.83, "next_configuration_eV": 0.1, "starts_tried": 20}, {"distance_Å": 2.6, "screening": 0.000249, "electrons": "28 σ, 30 π, 12 δ, 4 φ", "spin": 2, "S²": 2.13, "highest_filled_level_eV": -3.68, "dipole_D": -0.66, "next_configuration_eV": 0.06, "starts_tried": 21}, {"distance_Å": 2.8, "screening": 0.00021, "electrons": "28 σ, 30 π, 12 δ, 4 φ", "spin": 2, "S²": 2.13, "highest_filled_level_eV": -3.67, "dipole_D": -0.5, "next_configuration_eV": 0.02, "starts_tried": 20}, {"distance_Å": 3.0, "screening": 0.000178, "electrons": "28 σ, 29 π, 13 δ, 4 φ", "spin": 2, "S²": 2.02, "highest_filled_level_eV": -3.69, "dipole_D": -0.64, "next_configuration_eV": 0.0, "starts_tried": 20}, {"distance_Å": 3.25, "screening": 0.00012, "electrons": "28 σ, 29 π, 13 δ, 4 φ", "spin": 2, "S²": 2.02, "highest_filled_level_eV": -3.72, "dipole_D": -0.43, "next_configuration_eV": 0.02, "starts_tried": 22}]}, "convergence_with_the_basis": [{"distance_Å": 0.2, "r²SCAN_eV": {"double_zeta": 2453.6, "triple_zeta": 2448.6, "quadruple_zeta": 2447.3}, "triple_over_quadruple_in_%": 0.1}, {"distance_Å": 0.45, "r²SCAN_eV": {"double_zeta": 337.1, "triple_zeta": 334.8, "quadruple_zeta": 334.0}, "triple_over_quadruple_in_%": 0.2}, {"distance_Å": 0.9, "r²SCAN_eV": {"double_zeta": 33.84, "triple_zeta": 33.37, "quadruple_zeta": 33.3}, "triple_over_quadruple_in_%": 0.2}, {"distance_Å": 1.4, "r²SCAN_eV": {"double_zeta": 3.725, "triple_zeta": 3.737, "quadruple_zeta": 3.736}, "triple_over_quadruple_in_%": 0.0}], "against_VASP": {"about": "How close VASP's PAW files can come. These are other runs than those above: r²SCAN without spin and with Fermi smearing of 0.3 eV, for the pair and its atoms, so that both codes treat spin and occupations alike. The values are free energies. VASP had its PBE-made files, a cubic box of 11 Å and the stated cutoff. Its error is against PySCF with all electrons, and includes those of its frozen cores, its overlapping spheres, its cutoff and its box, and that of PySCF's basis. The box's reached 3.5% in tests with Cs, at 3 eV. VASP's error is given as a percentage only where the all-electron repulsion is over 3 eV. A null is a run that didn't converge or finish, as VASP's may not where its spheres overlap far.", "values": [{"distance_Å": 0.6, "all_electrons_eV": 138.7, "VASP_eV": {"He and Hf at 400 eV": 66.97, "He and Hf_pv at 400 eV": 138.6, "He_GW and Hf_sv_GW at 900 eV": 133.8}, "error_in_%": {"He and Hf at 400 eV": -51.7, "He and Hf_pv at 400 eV": -0.1, "He_GW and Hf_sv_GW at 900 eV": -3.5}}, {"distance_Å": 0.7, "all_electrons_eV": 83.09, "VASP_eV": {"He and Hf at 400 eV": 46.27, "He and Hf_pv at 400 eV": 91.47, "He_GW and Hf_sv_GW at 900 eV": 85.08}, "error_in_%": {"He and Hf at 400 eV": -44.3, "He and Hf_pv at 400 eV": 10.1, "He_GW and Hf_sv_GW at 900 eV": 2.4}}, {"distance_Å": 0.8, "all_electrons_eV": 52.18, "VASP_eV": {"He and Hf at 400 eV": 32.42, "He and Hf_pv at 400 eV": 60.26, "He_GW and Hf_sv_GW at 900 eV": 54.7}, "error_in_%": {"He and Hf at 400 eV": -37.9, "He and Hf_pv at 400 eV": 15.5, "He_GW and Hf_sv_GW at 900 eV": 4.8}}, {"distance_Å": 0.9, "all_electrons_eV": 33.67, "VASP_eV": {"He and Hf at 400 eV": 22.71, "He and Hf_pv at 400 eV": 39.11, "He_GW and Hf_sv_GW at 900 eV": 35.26}, "error_in_%": {"He and Hf at 400 eV": -32.5, "He and Hf_pv at 400 eV": 16.1, "He_GW and Hf_sv_GW at 900 eV": 4.7}}, {"distance_Å": 1.0, "all_electrons_eV": 21.95, "VASP_eV": {"He and Hf at 400 eV": 15.75, "He and Hf_pv at 400 eV": 24.8, "He_GW and Hf_sv_GW at 900 eV": 22.74}, "error_in_%": {"He and Hf at 400 eV": -28.2, "He and Hf_pv at 400 eV": 13.0, "He_GW and Hf_sv_GW at 900 eV": 3.6}}, {"distance_Å": 1.1, "all_electrons_eV": 14.3, "VASP_eV": {"He and Hf at 400 eV": 10.86, "He and Hf_pv at 400 eV": 15.43, "He_GW and Hf_sv_GW at 900 eV": 14.69}, "error_in_%": {"He and Hf at 400 eV": -24.1, "He and Hf_pv at 400 eV": 7.9, "He_GW and Hf_sv_GW at 900 eV": 2.7}}, {"distance_Å": 1.2, "all_electrons_eV": 9.289, "VASP_eV": {"He and Hf at 400 eV": 7.525, "He and Hf_pv at 400 eV": 9.576, "He_GW and Hf_sv_GW at 900 eV": 9.507}, "error_in_%": {"He and Hf at 400 eV": -19.0, "He and Hf_pv at 400 eV": 3.1, "He_GW and Hf_sv_GW at 900 eV": 2.4}}, {"distance_Å": 1.3, "all_electrons_eV": 6.023, "VASP_eV": {"He and Hf at 400 eV": 5.241, "He and Hf_pv at 400 eV": 6.019, "He_GW and Hf_sv_GW at 900 eV": 6.152}, "error_in_%": {"He and Hf at 400 eV": -13.0, "He and Hf_pv at 400 eV": -0.1, "He_GW and Hf_sv_GW at 900 eV": 2.2}}, {"distance_Å": 1.4, "all_electrons_eV": 3.923, "VASP_eV": {"He and Hf at 400 eV": 3.64, "He and Hf_pv at 400 eV": 3.857, "He_GW and Hf_sv_GW at 900 eV": 3.987}, "error_in_%": {"He and Hf at 400 eV": -7.2, "He and Hf_pv at 400 eV": -1.7, "He_GW and Hf_sv_GW at 900 eV": 1.6}}, {"distance_Å": 1.5, "all_electrons_eV": 2.591, "VASP_eV": {"He and Hf at 400 eV": 2.515, "He and Hf_pv at 400 eV": 2.526, "He_GW and Hf_sv_GW at 900 eV": 2.608}}, {"distance_Å": 1.6, "all_electrons_eV": 1.757, "VASP_eV": {"He and Hf at 400 eV": 1.739, "He and Hf_pv at 400 eV": 1.704, "He_GW and Hf_sv_GW at 900 eV": 1.748}}]}, "run_times": ["a free atom's levels in PySCF, in r²SCAN and then Hartree–Fock, to choose its frozen core, 2 runs (1 atoms): 2 to 20 s each on 16 vCPUs (AMD EPYC).", "all-electron runs of a free atom in PySCF: a search of its configurations in r²SCAN, and then LDA, PBE0, ωB97M-V, Hartree–Fock, MP2 and CCSD(T), 2 runs (1 atoms): 6 to 361 s each on 16 vCPUs (AMD EPYC).", "all-electron runs of the pair at each distance in PySCF: a search of its configurations in r²SCAN, and then LDA, PBE0, ωB97M-V, Hartree–Fock, MP2 and CCSD(T) (2 atoms): 3,094 s on 32 vCPUs (Intel Xeon).", "a search of the pair's configurations, in all-electron Hartree–Fock in PySCF (2 atoms): 3,217 s on 16 vCPUs (AMD EPYC).", "all-electron runs of a free atom in PySCF, from each high-spin filling of its s and d orbitals: r²SCAN, LDA, PBE0, ωB97M-V, Hartree–Fock, MP2 and CCSD(T) (1 atoms): 365 s on 16 vCPUs (Intel Xeon).", "all-electron r²SCAN single points without spin in PySCF, of the pair and its atoms (2 atoms): 81 s on 16 vCPUs (AMD EPYC)."]}